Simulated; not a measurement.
{"formula": "Mo6Fe7", "space_group": "R-3m", "property": "magnetic moments under pressure", "method": {"name": "r²SCAN, from cells of slightly less and more volume with the shape and atoms relaxed, at 0 K", "program": "dft", "known_error": "In our tests of r²SCAN on three strongly magnetic metals, the net moment's fall with pressure was within 12% of the measured one in two of them, but three times too small in YFe₂, and in 29 crystals whose d ln m/d ln V was 1 or more, another meta-GGA found no magnetic order in half, and typically differed by a factor of two in the rest."}, "notes": ["The remaining notes are on the crystal's structure and ground state.", "r²SCAN puts the magnetic metals Cr, Fe and Co too low in energy beside many of their compounds, so one that has been made can seem unstable, most of all where that element is among its competing phases.", "r²SCAN can give a metal moments that are too large, or that the real one lacks, and can choose the wrong order."], "values": {"log_moment_slope_with_log_volume": 1.87, "hydrostatic_bulk_modulus_GPa": 188}, "structure": {"cell": {"a": 4.793, "c": 26.052}, "sites": [["Mo", "6c", 0, 0, 0.1682], ["Mo", "6c", 0, 0, 0.3499], ["Mo", "6c", 0, 0, 0.4537], ["Fe", "3a", 0, 0, 0], ["Fe", "18h", 0.1656, 0.8344, 0.7429]], "relaxed_in": "r²SCAN", "starting_structure": "a calculated one from the Materials Project"}, "ground_state": {"method": "r²SCAN", "program": "dft", "energy_above_hull_meV_per_atom": 129, "magnetic_order": "antiferromagnetic"}, "notes_on_the_results": {"notes": ["With 2% less and more volume (steps of 0.02 in ln V), and the shape and atoms relaxed, in the same magnetic order, the pressure changes by +3.96 and −3.55 GPa, which is a bulk modulus of 188 GPa. Each 1% of volume changes a by 0.34% and c by 0.32%.", "The integral of the spin density's size, which is 1.50 μB per atom, changes by −3.79% when squeezed and by +3.69% when stretched, so d ln m/d ln V is 1.87."]}, "run_times": {"this_property": ["r²SCAN relaxation in a fixed cell, 5 runs (26 atoms, 289 k-points, spin-polarised): from 36 s (3 steps) to 57 s (4 steps) on 16 vCPUs (AMD EPYC), summing to 3.7 min."]}}